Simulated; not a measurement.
{"formula": "Mg(OH)F", "space_group": "Pnma", "property": "electronic permittivity and Born charges", "method": {"name": "HSE06 perturbation theory, with the ions held, on the structure from r²SCAN", "program": "dft", "known_error": "In our tests of HSE06 on 19 crystals without moments, the electronic permittivity was typically 2% from the measured one, and at worst 35% too low, but no tested crystal was molecular or hydrogen-bonded."}, "notes": ["The indices and the reflectance, at normal incidence, hold well below the gap and above the vibrations, and the polarisability is by Clausius and Mossotti's relation. A single permittivity is a mean over directions, and the single index and the reflectance follow from the mean electronic permittivity. The principal indices are listed lowest first, and the birefringence is their spread.", "Tensors have x along a and y in the plane of a and b, and a Born tensor is that of the atom at its site's listed position, with a row for each direction of the field.", "The structure's stability wasn't tested in HSE06.", "The remaining notes are on the crystal's structure and ground state.", "The gap in r²SCAN is typically 20 to 30% too narrow, by our tests."], "values": {"electronic_permittivity": 2.19, "refractive_index": 1.48, "principal_refractive_indices": [1.476, 1.479, 1.483], "birefringence": 0.007, "reflectance_below_the_gap": 0.037, "electronic_polarisability_Å3_per_formula_unit": 2.44, "electronic_permittivity_tensor": [[2.18, 0, 0], [0, 2.19, 0], [0, 0, 2.2]], "born_charges_e": [{"site": "Mg", "mean": 2.01, "tensor": [[2.05, 0, -0.02], [0, 2.06, 0], [-0.02, 0, 1.94]]}, {"site": "O", "mean": -1.34, "tensor": [[-1.3, 0, 0], [0, -1.41, 0], [0.01, 0, -1.3]]}, {"site": "H", "mean": 0.43, "tensor": [[0.44, 0, 0.02], [0, 0.41, 0], [0.01, 0, 0.45]]}, {"site": "F", "mean": -1.11, "tensor": [[-1.18, 0, 0.18], [0, -1.06, 0], [0.13, 0, -1.1]]}]}, "structure": {"cell": {"a": 10.104, "b": 3.083, "c": 4.614}, "sites": [["Mg", "4c", 0.1321, 0.25, 0.0072], ["O", "4c", 0.4528, 0.25, 0.2823], ["H", "4c", 0.4349, 0.25, 0.0777], ["F", "4c", 0.2923, 0.25, 0.7474]], "relaxed_in": "r²SCAN", "starting_structure": "a measured one from the Crystallography Open Database"}, "ground_state": {"method": "r²SCAN", "program": "dft", "energy_above_hull_meV_per_atom": 0, "magnetic_order": "none"}, "run_times": {"this_property": ["HSE06 single point (16 atoms, 24 k-points): 10 s on 16 vCPUs (AMD EPYC).", "HSE06 DFPT permittivity and Born charges with their ground state (16 atoms, 24 k-points, further k-points of its own for the field's response): 34 s on 16 vCPUs (AMD EPYC).", "Together these used 12 vCPU-minutes."]}}